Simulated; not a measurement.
{"formula": "Sr2MgMoO6", "space_group": "I4/m", "property": "Bader charges", "method": {"name": "r²SCAN, with Bader's analysis of the density", "program": "our DFT code", "known_error": "In our tests on over 100 crystals, our DFT code's and VASP's mean charges of an element differed by 0.01 e in the median, and by about 0.3 e at most, in perchlorates, where our DFT code's match a calculation with all the electrons."}, "notes": ["A Bader charge is not an oxidation state: in a salt it's usually smaller, and in an alloy it also counts how the atoms share the space.", "Our own script averages the atoms' charges, and gives any maximum of the density on a bond between two like atoms of a non-metal or metalloid to those atoms.", "The remaining notes are on the crystal's structure and ground state.", "A measured crystal that otherwise matches it is reported with a distortion to a lower symmetry, which the calculated one lacks.", "The gap in r²SCAN is typically 20 to 30% too narrow, by our tests."], "structure": {"cell": {"a": 5.559, "c": 7.96}, "sites": [["Sr", "4d", 0, 0.5, 0.25], ["Mg", "2a", 0, 0, 0], ["Mo", "2b", 0, 0, 0.5], ["O", "4e", 0, 0, 0.259], ["O", "8h", 0.2238, 0.2946, 0]], "relaxed_in": "r²SCAN", "starting_structure": "a calculated one from the Materials Project"}, "values": {"mean_charges_e": {"Sr": 1.64, "Mg": 1.76, "Mo": 2.87, "O": -1.32}, "mean_basin_volumes_Å3": {"Sr": 15.8, "Mg": 4.4, "Mo": 8.2, "O": 13.1}}, "ground_state": {"method": "r²SCAN", "program": "our DFT code", "energy_above_hull_meV_per_atom": 0, "magnetic_order": "none"}, "run_times": {"this_property": ["Our DFT code, r²SCAN single point with Bader charges (10 atoms, 300 k-points): 7 s on 4 vCPUs (AMD EPYC)."]}}